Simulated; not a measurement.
{"formula": "Fe2(C2O4)(HPO4)2·2H2O", "space_group": "P-1", "property": "band gap and magnetic moments under pressure", "method": {"name": "r²SCAN+U+rVV10 (U = 2.5 eV on Fe), from cells of slightly less and more volume with the shape and atoms relaxed, at 0 K", "program": "dft", "known_error": "In our tests of r²SCAN on nine mostly stiff crystals without moments, the gap's dE/d ln V was on average 1.0 eV from the measured one and its dE/dP 7 meV per GPa, though a soft crystal's error per GPa can be many times that, and those tests say nothing of a magnet's slopes."}, "notes": ["Its molecules, chains or layers are only weakly bound to one another, so the modulus, and any slope per GPa, is rough.", "The remaining notes are on the crystal's structure and ground state.", "In our tests on oxides, the gap in r²SCAN with a U missed measured ones by 0.5 eV on average, and was about as often too wide as too narrow.", "r²SCAN+U+rVV10 can choose the wrong magnetic order, or give one to a crystal that really has none."], "caution": "Some of these results are doubtful; see the notes after them.", "structure": {"cell": {"a": 4.989, "b": 7.555, "c": 7.571, "alpha": 96.14, "beta": 101.17, "gamma": 107.08}, "sites": [["Fe", "2i", 0.0369, 0.256, 0.2974], ["H", "2i", 0.2521, 0.0823, 0.607], ["H", "2i", 0.253, 0.4009, 0.9787], ["H", "2i", 0.4534, 0.9617, 0.671], ["C", "2i", 0.1251, 0.9735, 0.0533], ["P", "2i", 0.3564, 0.4553, 0.712], ["O", "2i", 0.2039, 0.8529, 0.9715], ["O", "2i", 0.2121, 0.6018, 0.6718], ["O", "2i", 0.2293, 0.0584, 0.2161], ["O", "2i", 0.229, 0.3375, 0.8521], ["O", "2i", 0.2529, 0.9545, 0.6183], ["O", "2i", 0.2973, 0.3077, 0.5418], ["O", "2i", 0.3174, 0.4509, 0.2065]], "relaxed_in": "r²SCAN+U+rVV10 (U = 2.5 eV on Fe)", "starting_structure": "a measured one from the Crystallography Open Database"}, "values": {"gap_slope_with_pressure_meV_per_GPa": null, "gap_slope_with_log_volume_eV": null, "least_direct_gap_slope_with_log_volume_eV": -0.11, "log_moment_slope_with_log_volume": 0.01, "hydrostatic_bulk_modulus_GPa": 39.8}, "ground_state": {"method": "r²SCAN+U+rVV10", "program": "dft", "energy_above_hull_meV_per_atom": 31, "band_gap_eV": 3.0, "magnetic_order": "antiferromagnetic"}, "notes_on_the_results": {"notes": ["With 2% less and more volume (steps of 0.02 in ln V), and the shape and atoms relaxed, in the same magnetic order, the pressure changes by +0.84 and −0.76 GPa, which is a bulk modulus of 39.8 GPa. Each 1% of volume changes a by 0.33%, b by 0.39% and c by 0.36%, and the angles too.", "The r²SCAN+U+rVV10 gap changes by 0 meV when squeezed and by −9 meV when stretched. Those make no single slope, as the top of the valence bands moves to another k-point when stretched. The squeezed side alone gives a dE/d ln V of −0.01 eV and the stretched side −0.43, and neither counts as a result.", "The least direct gap changes by +1 meV when squeezed and by −3 meV when stretched, so its dE/d ln V is −0.11 eV and its dE/dP is 2.7 meV per GPa. The two sides differ, so that slope is rough.", "The integral of the spin density's size, which is 0.38 μB per atom, changes by −0.01% when squeezed and by +0.01% when stretched, so d ln m/d ln V is 0.01.", "A slope of under 1 eV in the volume is within the method's error, so even its sign is unsure."]}, "run_times": {"this_property": ["r²SCAN+U+rVV10 relaxation in a fixed cell, 11 runs (26 atoms, 168 k-points, spin-polarised): from 60 s (2 steps) to 2.6 min (6 steps) on 16 vCPUs (AMD EPYC), summing to 21 min.", "r²SCAN+U+rVV10 single point with band energies, 3 runs (26 atoms, 168 k-points, spin-polarised): from 48 s (bands at 67 k-points) to 61 s (bands at 84 k-points) on 16 vCPUs (AMD EPYC), summing to 2.7 min.", "Together these used 6.3 vCPU-hours."]}}